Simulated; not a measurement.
{"formula": "HfZr2Ru5Si2", "space_group": "P4/mbm", "property": "Bader charges", "method": {"name": "r²SCAN, with Bader's analysis of the density", "program": "our DFT code", "known_error": "In our tests on over 100 crystals, our DFT code's and VASP's mean charges of an element differed by 0.01 e in the median, and by about 0.3 e at most, in perchlorates, where our DFT code's match a calculation with all the electrons."}, "notes": ["Sites are numbered by element in the order of the structure's list, and are given only where an element's atoms differ by 0.05 e or more.", "A Bader charge is not an oxidation state: in a salt it's usually smaller, and in an alloy it also counts how the atoms share the space.", "Our own script averages the atoms' charges, and gives any maximum of the density on a bond between two like atoms of a non-metal or metalloid to those atoms.", "Electrons between the atoms, as in an electride, count as an atom's unless the density has a maximum there.", "The values leave out spin–orbit coupling."], "values": {"mean_charges_e": {"Hf": 1.59, "Zr": 1.75, "Ru": -1.27, "Si": 0.65}, "charges_of_unlike_sites_e": {"Ru1": -1.17, "Ru2": -1.3}, "mean_basin_volumes_Å3": {"Hf": 12.8, "Zr": 13.4, "Ru": 19.5, "Si": 9.9}}, "structure": {"cell": {"a": 9.82, "c": 3.257}, "sites": [["Hf", "2a", 0, 0, 0], ["Zr", "4g", 0.1735, 0.6735, 0], ["Ru", "2c", 0, 0.5, 0.5], ["Ru", "8j", 0.0699, 0.2126, 0.5], ["Si", "4g", 0.3748, 0.8748, 0]], "relaxed_in": "r²SCAN", "starting_structure": "a calculated one from the Alexandria database"}, "ground_state": {"method": "r²SCAN", "program": "our DFT code", "energy_above_hull_meV_per_atom": 0, "magnetic_order": "none"}, "run_times": {"this_property": ["Our DFT code, r²SCAN single point with Bader charges (20 atoms, 288 k-points): 77 s on 16 vCPUs (Intel Xeon)."]}}